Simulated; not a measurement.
{"series": "W on Ge's site in rutile GeO2, at each charge, as a scatterer of heat", "what_changes": "the charge", "about": "These values are gathered from the members' own records, and the series may have further members that aren't given here. A pair of members is compared in the methods that have both. The methods disagree on it if two put it in opposite orders, each by more than any stated margin, and it's otherwise too close to tell if one is within that margin. Signs are counted likewise. A percentage is null where the mean size is within the margin. Agreement between methods doesn't show that they're right.", "quantities": [{"quantity": "the thermal resistivity that 1e20 defects per cm³ add at 300 K, in m K/kW", "methods_and_checks": ["Each value is from VASP's force constants in that method, our T-matrix for one defect, and phono3py's Boltzmann equation, with our own sum over the three lowest branches. HSE06 and PBEsol take part of their force constants from r²SCAN, so the three aren't independent. Scattering by free carriers is left out, and for dopants that give them the measured added resistivity is typically four times r²SCAN's. For other impurities r²SCAN's is typically off by a factor of 1.6, either way. Both missed our pass mark of 1.5. Defects nearly always lower the conductivity, so the tally of signs says little here."], "members": [{"member": "a charge of +2", "note": "It's rough in PBEsol, for a reason that its own record gives.", "r²SCAN": 9.27, "HSE06": 9.41, "PBEsol": 9.83}, {"member": "a charge of +1", "r²SCAN": 6.16, "HSE06": 6.03, "PBEsol": 6.77}], "agreement": {"all methods": {"on_each_member's_sign": {"agree": 2, "disagree": 0}, "on_each_pair's_order": {"agree": 1, "disagree": 0}}, "HSE06 against r²SCAN": {"on_each_member's_sign": {"agree": 2, "disagree": 0}, "on_each_pair's_order": {"agree": 1, "disagree": 0}, "mean_difference": 0.005, "mean_absolute_difference_as_percent_of_the_mean_size": 1.7, "mean_absolute_difference_in_changes_between_members_as_percent_of_their_mean_size": 8.7}, "PBEsol against r²SCAN": {"on_each_member's_sign": {"agree": 2, "disagree": 0}, "on_each_pair's_order": {"agree": 1, "disagree": 0}, "mean_difference": 0.585, "mean_absolute_difference_as_percent_of_the_mean_size": 7.6, "mean_absolute_difference_in_changes_between_members_as_percent_of_their_mean_size": 1.6}}}, {"quantity": "the fall in the conductivity, as a mean over directions, at 300 K with 1e20 defects per cm³, in per cent", "methods_and_checks": ["Each value is from VASP's force constants in that method, our T-matrix for one defect, and phono3py's Boltzmann equation, with our own sum over the three lowest branches. HSE06 and PBEsol take part of their force constants from r²SCAN, so the three aren't independent. Scattering by free carriers is left out, and for dopants that give them the measured added resistivity is typically four times r²SCAN's. For other impurities r²SCAN's is typically off by a factor of 1.6, either way. Both missed our pass mark of 1.5. Defects nearly always lower the conductivity, so the tally of signs says little here."], "members": [{"member": "a charge of +2", "note": "It's rough in PBEsol, for a reason that its own record gives.", "r²SCAN": 33.0, "HSE06": 32.7, "PBEsol": 30.6}, {"member": "a charge of +1", "r²SCAN": 24.7, "HSE06": 23.8, "PBEsol": 23.3}], "agreement": {"margin": 1.0, "all methods": {"on_each_member's_sign": {"agree": 2, "disagree": 0}, "on_each_pair's_order": {"agree": 1, "disagree": 0}}, "HSE06 against r²SCAN": {"on_each_member's_sign": {"agree": 2, "disagree": 0}, "on_each_pair's_order": {"agree": 1, "disagree": 0}, "mean_difference": -0.6, "mean_absolute_difference_as_percent_of_the_mean_size": 2.1, "mean_absolute_difference_in_changes_between_members_as_percent_of_their_mean_size": 7.2}, "PBEsol against r²SCAN": {"on_each_member's_sign": {"agree": 2, "disagree": 0}, "on_each_pair's_order": {"agree": 1, "disagree": 0}, "mean_difference": -1.9, "mean_absolute_difference_as_percent_of_the_mean_size": 6.6, "mean_absolute_difference_in_changes_between_members_as_percent_of_their_mean_size": 12.0}}}, {"quantity": "the guest's mean stiffness against being moved alone, as a change in per cent from that of the atom that it replaces", "methods_and_checks": ["Each value is from VASP's force constants in that method, our T-matrix for one defect, and phono3py's Boltzmann equation, with our own sum over the three lowest branches. HSE06 and PBEsol take part of their force constants from r²SCAN, so the three aren't independent. Scattering by free carriers is left out, and for dopants that give them the measured added resistivity is typically four times r²SCAN's. For other impurities r²SCAN's is typically off by a factor of 1.6, either way. Both missed our pass mark of 1.5."], "members": [{"member": "a charge of +2", "note": "It's rough in PBEsol, for a reason that its own record gives.", "r²SCAN": 32.0, "HSE06": 38.0, "PBEsol": 43.0}, {"member": "a charge of +1", "r²SCAN": 37.0, "HSE06": 42.0, "PBEsol": 48.0}], "agreement": {"margin": 2.0, "all methods": {"on_each_member's_sign": {"agree": 2, "disagree": 0}, "on_each_pair's_order": {"agree": 1, "disagree": 0}}, "HSE06 against r²SCAN": {"on_each_member's_sign": {"agree": 2, "disagree": 0}, "on_each_pair's_order": {"agree": 1, "disagree": 0}, "mean_difference": 5.5, "mean_absolute_difference_as_percent_of_the_mean_size": 15.9, "mean_absolute_difference_in_changes_between_members_as_percent_of_their_mean_size": 20.0}, "PBEsol against r²SCAN": {"on_each_member's_sign": {"agree": 2, "disagree": 0}, "on_each_pair's_order": {"agree": 1, "disagree": 0}, "mean_difference": 11.0, "mean_absolute_difference_as_percent_of_the_mean_size": 31.9, "mean_absolute_difference_in_changes_between_members_as_percent_of_their_mean_size": 0.0}}}]}